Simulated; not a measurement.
{"material": "amorphous Ge₃₉Ga₃₀Se₃₁", "nominal_atomic_percent": {"Ga": 30.0, "Ge": 39.0, "Se": 31.0}, "how_its_cells_were_made": "A learned potential (a NEP) cooled 6 melts of about 100 atoms (starting temperature 1200 K) at 0.7 K/ps, under 0.3 GPa, and another, PET-MAD, annealed them. VASP, in r²SCAN+rVV10 without spin, then relaxed each glass's atoms and volume at 0 K. The melts were cooled under a load, which was chosen to bring six trial glasses near their measured densities. So fast a quench leaves more disorder than a real glass has, and the composition may really crystallise or unmix.", "cell": "Number 1 of 6. One cell's values scatter about the glass's.", "atoms_in_the_cell": {"Ga": 30, "Ge": 39, "Se": 31}, "structure": {"method": "A learned potential's quench, last relaxed in r²SCAN+rVV10 by our DFT code.", "cubic_cell_side_angstrom": 13.483, "positions_angstrom": {"Ga": [[4.66, 13.48, 3.55], [3.01, 8.89, 13.39], [12.1, 5.31, 9.08], [8.39, 12.53, 2.75], [9.65, 8.5, 10.49], [7.3, 3.66, 5.28], [11.82, 9.67, 5.17], [1.02, 12.22, 1.47], [3.78, 7.05, 6.4], [1.11, 2.5, 0.41], [11.48, 12.45, 2.55], [1.37, 7.38, 3.17], [4.74, 12.0, 1.64], [12.31, 6.05, 6.73], [10.99, 13.31, 8.56], [4.0, 2.17, 2.89], [13.41, 11.53, 5.49], [10.36, 1.45, 13.41], [2.83, 9.09, 4.08], [7.47, 5.38, 7.01], [6.6, 8.95, 5.8], [5.57, 7.26, 11.28], [1.18, 2.71, 9.01], [5.59, 1.72, 12.35], [13.13, 10.44, 8.74], [9.79, 6.12, 13.28], [3.67, 5.21, 0.71], [9.6, 9.55, 0.96], [11.66, 5.87, 3.27], [3.99, 3.32, 6.77]], "Ge": [[8.21, 12.69, 11.9], [0.68, 13.05, 11.28], [0.26, 5.97, 12.85], [1.33, 0.3, 8.99], [4.96, 3.17, 10.48], [10.77, 8.01, 6.61], [6.21, 11.37, 6.1], [1.41, 6.25, 6.93], [2.64, 5.14, 2.97], [1.93, 0.27, 13.27], [8.48, 7.34, 5.9], [10.82, 9.46, 8.58], [10.79, 2.26, 8.18], [3.88, 11.9, 6.74], [2.15, 6.18, 9.35], [9.27, 6.42, 3.65], [2.67, 4.01, 10.41], [8.83, 2.36, 9.66], [8.2, 1.81, 12.05], [7.39, 12.02, 8.14], [6.72, 11.33, 10.44], [4.97, 1.75, 8.41], [11.89, 13.21, 12.34], [7.86, 4.63, 12.96], [11.85, 5.3, 0.83], [4.36, 11.94, 10.91], [3.69, 13.14, 8.86], [7.3, 1.04, 8.17], [2.06, 10.5, 5.92], [6.67, 5.02, 1.65], [2.98, 9.92, 11.17], [3.74, 8.0, 9.85], [6.54, 5.03, 10.97], [8.12, 11.47, 0.6], [6.85, 13.12, 4.51], [2.01, 4.35, 12.68], [4.33, 13.23, 13.01], [8.16, 4.69, 9.24], [13.15, 12.61, 7.69]], "Se": [[1.64, 2.91, 2.84], [8.4, 7.48, 1.61], [7.35, 9.07, 11.21], [9.99, 5.98, 10.24], [10.01, 0.87, 2.37], [10.09, 10.6, 3.37], [8.11, 1.34, 5.84], [12.42, 3.05, 10.01], [8.44, 4.07, 3.16], [10.38, 12.04, 10.86], [0.05, 13.12, 3.58], [3.13, 0.24, 5.38], [1.17, 8.97, 7.58], [9.69, 11.46, 7.46], [4.68, 3.97, 4.46], [0.6, 10.56, 11.11], [5.16, 3.15, 0.9], [10.85, 8.35, 12.66], [6.16, 10.2, 0.99], [1.59, 3.58, 6.71], [4.94, 7.8, 4.31], [4.69, 8.9, 7.82], [5.05, 5.43, 7.67], [4.86, 7.32, 0.22], [12.29, 11.41, 0.52], [12.15, 2.9, 0.85], [2.77, 10.46, 1.88], [12.55, 8.13, 3.32], [0.93, 7.91, 0.61], [11.97, 4.37, 5.07], [0.04, 6.87, 10.51]]}}, "density": {"method": "The volume that VASP's r²SCAN+rVV10 gave after the learned potential's quench.", "known_error": "It was about 4% under the measured density in 32 chalcogenide glasses and films.", "g_per_cm3": 5.0}, "thermal_conductivity": {"method": "Calculated by the harmonic theory of Allen and Feldman, in r²SCAN+rVV10 without spin, by our plane-wave PAW DFT code. That relaxed the cell's atoms again at its volume, to 0.003 eV/Å, and found its force constants by perturbation theory, at 420 eV and Γ. They were interpolated to 4×4×4 wavevectors. The long-ranged forces of the Born charges are left out in this cell, where the filled and empty levels at that k-point, which may be a defect's, lie within 0.5 eV, and the levels there are smeared by 0.05 eV. A mode's diffusivity sums its couplings to the others by the heat flux, and we gave that sum's delta function a Gaussian's standard deviation of 0.53 meV, which is four spacings of the lower half of the modes. The modes have Bose–Einstein statistics, and the structure is frozen at every temperature. Anharmonicity, the long free paths of sound waves, any electrons' heat and a film's interfaces are left out.", "known_error": "It usually reads low, and it failed its check on changes. For about 35 chalcogenide glasses and films at room temperature, it gave a median of about 0.75 of the measured value, and 0.6 to 1.15 for eight in ten. Most bulk selenides read about 0.7, as did Ge₂Sb₂Te₅, the best-measured film, while one laboratory's films and two Te-rich glasses mostly read high. It followed the changes among bulk Ge–Ga–Se glasses, but among like tellurides it did worse than assuming none. Other temperatures are unchecked, and many such glasses soften or crystallise below 600 K.", "at_300_k_w_per_m_k": 0.31, "along_x_y_and_z_at_300_k_w_per_m_k": [0.332, 0.311, 0.287], "by_temperature_w_per_m_k": {"100 K": 0.259, "150 K": 0.288, "200 K": 0.3, "250 K": 0.306, "300 K": 0.31, "400 K": 0.314, "500 K": 0.316, "600 K": 0.317}}, "run_times": ["r²SCAN+rVV10 relaxation, perturbation theory and Allen–Feldman sums in our DFT code (100 atoms): 2,529 s on 16 vCPUs (AMD EPYC)."]}